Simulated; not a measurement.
{"formula": "CuMg2GaSe4", "space_group": "I-42m", "property": "point defect", "of": {"defect": "Li on Mg's site"}, "method": {"name": "HSE06 supercell at one k-point, with the atoms held where r²SCAN left them after a search in PBEsol, and corrected for its size", "program": "VASP 6.6.1, with our DFT code for the band gap and the permittivities, and pydefect 0.10.1 for the correction", "known_error": "Only two deep acceptors' levels were checked, which were 0.06 and 0.13 eV deeper than measured; it binds localised holes less deeply than our study in r²SCAN, by up to 2 eV in the widest gaps."}, "notes": ["Charges from +1 to −1 were calculated, in a supercell of 48 atoms whose images lie 10.8 Å apart. There, at one mean-value k-point, away from Γ, VASP relaxed eight defect structures with PBEsol, and then, with r²SCAN, the best at each charge that the defect held. A relaxation stops, often at its first step in the second functional, once it is predicted to gain under 4 meV more in the first or 8 meV in the second, and that gain is counted. One that runs out of steps may have up to 50 meV left. The size correction (after Kumagai and Oba) uses a static permittivity of 8.4 to 8.6 by axis.", "Only the nearest neighbours are listed, so longer bonds may be left out.", "The remaining notes are on the crystal's structure and ground state.", "r²SCAN puts Cu's and Ag's filled d levels too high, so such a compound's gap is typically 0.6 to 1.1 eV too narrow, and can close."], "values": {"host_band_gap_eV": 2.21, "stable_charges": [0, -1], "further_charges_may_be_stable": true, "transition_levels": [{"charges": "0/-1", "above_valence_band_eV": 0.3, "below_conduction_band_eV": 1.91}]}, "structure": {"cell": {"a": 5.779, "c": 11.509}, "sites": [["Cu", "2a", 0, 0, 0], ["Mg", "4d", 0, 0.5, 0.25], ["Ga", "2b", 0, 0, 0.5], ["Se", "8i", 0.2481, 0.2481, 0.3837]], "relaxed_in": "r²SCAN", "starting_structure": "a calculated one, made by putting other elements into a structure from the Materials Project or the Crystallography Open Database and relaxing it with the learned potential PET-OMat"}, "ground_state": {"method": "r²SCAN", "program": "our DFT code", "energy_above_hull_meV_per_atom": 30, "magnetic_order": "none"}, "notes_on_the_results": {"notes": ["VASP then ran HSE06 on three of the defect's structures and on the perfect cell, with the atoms held. Those are the states that were stable in r²SCAN or might become so, and the hybrid hasn't tested any other charge. The valence-band top is the perfect cell's highest level, moved by r²SCAN's step from its k-point to the true top, and the gap of 2.2 eV is HSE06's by our DFT code.", "As the Fermi level rises through the gap, the defect's charge goes from 0 to −1. (0/−1) lies 0.30 eV above the valence-band top and 1.91 eV below the conduction-band bottom. No positive state was found to be stable in the gap (but no starting structure put a second hole into the first one's distortion).", "Counting from the valence-band top, the study from r²SCAN's energies, in the same gap, has (0/−1) at 0.49 eV. That study's energy at a charge of 0 isn't plain r²SCAN's, whose self-interaction tends to spread a carrier. The trapped hole's energy is taken from its orbital, as calculated in the same structure without that carrier.", "At a charge of −1, it has 4 Se at 2.49 Å, where Mg had 4 Se at 2.56 Å. At a charge of 0, with one unpaired electron and 43% of the atoms' spin on one Cu, it has 4 Se at 2.49 to 2.62 Å, where Mg had 4 Se at 2.56 Å.", "With self-interaction taken out, the study in r²SCAN traps a hole 0.49 eV from the valence-band top, at a charge of 0. Methods can differ by half an eV or more on such a carrier, even on one structure."]}, "run_times": {"this_property": ["Our DFT code, r²SCAN single point (8 atoms, 75 k-points): 12 s on 4 vCPUs (Intel Xeon Platinum 8488C).", "Our DFT code, HSE06 single point with band energies (8 atoms, 75 k-points, bands at 2 k-points): 62 s on 16 vCPUs (AMD EPYC).", "Our DFT code, r²SCAN single point with band energies (8 atoms, 5×5×5 k-mesh, bands at 4 k-points): 7 s on 4 vCPUs (Intel Xeon 6975P-C).", "Our DFT code, r²SCAN DFPT Γ-point phonons, permittivity and Born charges with their ground state (8 atoms, 147 k-points, further k-points of its own for the field's response): 2.2 min on 4 vCPUs (Intel Xeon 6975P-C).", "pydefect, finite-size charge corrections, 11 runs: 1 to 3 s each on 4 vCPUs, summing to 22 s.", "Its runs, timed or not, include those on the perfect crystal, and the semilocal search for the defect's structures."]}}